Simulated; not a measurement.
{"formula": "Cu7Mn11O24", "space_group": "P1", "property": "Bader charges", "method": {"name": "r²SCAN+U (U = 3 eV on Cu and 1.7 eV on Mn), with Bader's analysis of the density", "program": "our DFT code", "known_error": "In our tests on over 100 crystals, our DFT code's and VASP's mean charges of an element differed by 0.01 e in the median, and by about 0.3 e at most, in perchlorates, where our DFT code's match a calculation with all the electrons."}, "notes": ["Sites are numbered by element in the order of the structure's list, and are given only where an element's atoms differ by 0.05 e or more.", "A Bader charge is not an oxidation state: in a salt it's usually smaller, and in an alloy it also counts how the atoms share the space.", "Our own script averages the atoms' charges, and gives any maximum of the density on a bond between two like atoms of a non-metal or metalloid to those atoms.", "Electrons between the atoms, as in an electride, count as an atom's unless the density has a maximum there.", "The remaining notes are on the crystal's structure and ground state.", "r²SCAN+U can choose the wrong magnetic order, or give one to a crystal that really has none."], "caution": "The crystal's structure or ground state is in some doubt; see the notes after the results.", "structure": {"cell": {"a": 5.997, "b": 8.201, "c": 10.128, "alpha": 66.09, "beta": 75.98, "gamma": 90.16}, "sites": [["Cu", "1a", 0, 0, 0], ["Cu", "1a", 0.0918, 0.9643, 0.322], ["Cu", "1a", 0.2372, 0.3697, 0.9985], ["Cu", "1a", 0.4189, 0.2934, 0.6667], ["Cu", "1a", 0.6031, 0.7087, 0.3342], ["Cu", "1a", 0.7651, 0.6298, 0.9952], ["Cu", "1a", 0.9113, 0.0482, 0.6671], ["Mn", "1a", 0.0192, 0.5079, 0.4927], ["Mn", "1a", 0.1679, 0.6702, 0.6658], ["Mn", "1a", 0.1892, 0.6716, 0.1577], ["Mn", "1a", 0.3323, 0.8335, 0.8325], ["Mn", "1a", 0.3461, 0.3405, 0.3262], ["Mn", "1a", 0.498, 1.0035, 0.4991], ["Mn", "1a", 0.5027, 1.0025, -0.0011], ["Mn", "1a", 0.6677, 0.6676, 0.6657], ["Mn", "1a", 0.6623, 0.1666, 0.1648], ["Mn", "1a", 0.8314, 0.3328, 0.8337], ["Mn", "1a", 0.8471, 0.338, 0.3245], ["O", "1a", 0.0134, 0.7335, 0.5096], ["O", "1a", 0.0376, 0.2786, 0.4695], ["O", "1a", 0.0527, 0.7607, -0.0081], ["O", "1a", 0.1605, 0.4387, 0.6581], ["O", "1a", 0.1912, 0.4318, 0.1732], ["O", "1a", 0.1761, 0.8962, 0.6787], ["O", "1a", 0.1992, 0.9139, 0.139], ["O", "1a", 0.339, 0.5759, 0.3161], ["O", "1a", 0.3243, 0.6066, 0.8204], ["O", "1a", 0.361, 0.0617, 0.837], ["O", "1a", 0.3717, 0.1051, 0.3253], ["O", "1a", 0.4786, 0.7634, 0.9986], ["O", "1a", 0.4758, 0.7529, 0.5237], ["O", "1a", 0.5001, 0.2471, 0.4834], ["O", "1a", 0.5077, 0.2298, 0.0071], ["O", "1a", 0.6248, 0.9005, 0.6736], ["O", "1a", 0.6518, 0.3969, 0.1846], ["O", "1a", 0.6442, 0.9425, 0.1588], ["O", "1a", 0.6896, 0.4314, 0.6685], ["O", "1a", 0.8042, 0.0853, 0.8583], ["O", "1a", 0.8201, 0.1061, 0.32], ["O", "1a", 0.8616, 0.5854, 0.8058], ["O", "1a", 0.8942, 0.5827, 0.316], ["O", "1a", 0.9462, 0.2407, 1.0089]], "relaxed_in": "r²SCAN+U (U = 3 eV on Cu and 1.7 eV on Mn)", "starting_structure": "a calculated one from the Materials Project"}, "values": {"mean_charges_e": {"Cu": 0.96, "Mn": 1.89, "O": -1.14}, "charges_of_unlike_sites_e": {"Cu1": 1.2, "Cu2": 0.88, "Cu3": 0.9, "Cu4": 1.09, "Cu5": 0.88, "Cu6": 0.88, "Cu7": 0.86, "Mn1": 1.81, "Mn2": 1.96, "Mn3": 1.95, "Mn4": 1.96, "Mn5": 1.95, "Mn6": 1.81, "Mn7": 1.96, "Mn8": 1.81, "Mn9": 1.95, "Mn10": 1.82, "Mn11": 1.8, "O1": -1.17, "O2": -1.17, "O3": -1.1, "O4": -1.17, "O5": -1.14, "O6": -1.13, "O7": -1.11, "O8": -1.13, "O9": -1.14, "O10": -1.12, "O11": -1.14, "O12": -1.11, "O13": -1.16, "O14": -1.18, "O15": -1.13, "O16": -1.16, "O17": -1.14, "O18": -1.1, "O19": -1.2, "O20": -1.14, "O21": -1.17, "O22": -1.16, "O23": -1.17, "O24": -1.13}, "mean_basin_volumes_Å3": {"Cu": 11.8, "Mn": 7.4, "O": 11.5}}, "ground_state": {"method": "r²SCAN+U", "program": "our DFT code", "energy_above_hull_meV_per_atom": 24, "magnetic_order": "ferrimagnetic", "kind_of_order_is_decided_in_this_method": false}, "notes_on_the_results": {"notes": ["The remaining notes are on the crystal's structure and ground state.", "The crystal comes out as a metal with its U, which suits insulators: a U favours moments, and an order of charges or orbitals that would open a gap can be missed."]}, "run_times": {"this_property": ["Our DFT code, r²SCAN+U single point with Bader charges (42 atoms, 210 k-points, spin-polarised): 14 min on 32 vCPUs (Intel Xeon)."]}}